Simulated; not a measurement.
{"material": "R-3c LaAlO₃(11-20), distorted by relaxation, on Fm-3m CoSi₂(110)", "what": "A dielectric film's permittivity, and the inverse capacitance of its ideal interface, calculated in r²SCAN+rVV10", "check_against_measurements": "The interface capacitance from this method failed its check against measurements, so it is only an ideal, abrupt interface's and shouldn't be taken for a real device's. On six measured capacitors it did worse than guessing, being about 60 m²/F too low for two of amorphous Al₂O₃, for which sapphire stood in, and from 7 too low to 9 too high for the others. The permittivities were far better than guessing, but also missed the bars that were set beforehand: the static one through a few crystals with soft modes, and the electronic one narrowly.", "cell": {"method": "Both lattices are from r²SCAN+rVV10 in VASP, and the electrode is strained to fit the film. This is the pair's smallest fit, whose faces needn't be those that would grow. The learned potential PET-MAD, with D3's dispersion, relaxed 30 placings and chose the endings and how the two lie. r²SCAN+rVV10 in our DFT code then relaxed the stack to 0.01 eV/Å, within any symmetry that it nearly had, and with the electrode's last 3 Å held where that potential left it. The DFT runs have no spin. It wasn't searched for unstable modes, and nothing tests whether the two would react.", "film": {"bulk_lattice_lengths_A": [5.35, 5.35, 13.066], "atoms": 80, "thickness_between_outer_atoms_A": 20.9, "plane_at_the_interface_before_relaxing": "2 O"}, "electrode": {"bulk_lattice_lengths_A": [5.308, 5.308, 5.308], "atoms": 36, "thickness_between_outer_atoms_A": 9.3, "plane_at_the_interface_before_relaxing": "2 Co and 4 Si", "strain_in_the_plane": "+0.8% and +0.5%"}, "shortest_distance_across": "1.71 Å, from the electrode's Si to the film's O"}, "warnings": ["Some of these results are doubtful; see the notes after them."], "definitions": "The permittivity is along the film's normal. For a film of thickness t, 1/C per area is t/(ε ε₀) plus this one interface's inverse capacitance, and a capacitor's other interface adds its own. t counts from where the film would begin if all its atoms had the density of its middle, and each Å by which that plane is moved into the film adds 11.29/ε m²/F. A negative value only means that the film acts thinner than t. The added oxide thickness is the same quantity in Å of SiO₂. The electrode's imperfect screening is included. A small part of that, the Fermi level's rise within its bands, was worked out from its levels outside the program. Here t counts from 1.22 Å above the electrode's highest atom. Our DFT code's own output counts t from the input's dielectric_boundary, midway between the two sides, and lacks that small part, so it prints another value.", "with_relaxed_ions": {"method": "r²SCAN+rVV10, on 5×4 k-points with 0.15 eV of Gaussian smearing. A charged sheet over the film draws in 3×10¹² electrons per cm², and the values come from a straight line through the potential's change in the film. The ions relax in its field, at 0 K, with the film free along its normal and in shear but clamped in its plane. Constant forces cancel those that the first relaxation left.", "program": "Our DFT code (PAW, 500 eV)", "known_error": "The permittivity was a median of 4% from measurements at room temperature, on 39 crystals, but four of the five measured above 30 came out 18 to 110% too high. The inverse capacitance failed its check, and in trials on about 40 stacks a thicker film, a tighter relaxation or an electrode's finer k-mesh moved it by up to 0.8 m²/F, but for one that then fell into another structure.", "warnings": ["Some of these results are doubtful; see the notes after them."], "errors_from_the_lines_bend_and_any_leak_alone": {"permittivity": 0.4, "inverse_capacitance_m2_per_F": 0.07}, "static_permittivity": 25.8, "inverse_interface_capacitance_m2_per_F": -0.9, "added_oxide_thickness_A": -0.3, "notes_on_the_results": {"warnings": ["The gate stack's results may be inaccurate because the permittivity varies by 1.4% near the middle of the film. Use a thicker film of one material."]}}, "with_frozen_ions": {"method": "r²SCAN+rVV10, on 5×4 k-points with 0.15 eV of Gaussian smearing. A charged sheet over the film draws in 3×10¹² electrons per cm², and the values come from a straight line through the potential's change in the film. The ions are frozen.", "program": "Our DFT code (PAW, 500 eV)", "known_error": "The permittivity was 5% too high on average, against 36 measured crystals. This inverse capacitance wasn't compared with measurements. A k-mesh twice as fine moved it by up to 0.3 m²/F on ten electrodes. VASP repeated it within 0.5 on five of the six stacks that had a value in both codes.", "errors_from_the_lines_bend_and_any_leak_alone": {"permittivity": 0.008, "inverse_capacitance_m2_per_F": 0.05}, "electronic_permittivity": 4.46, "inverse_interface_capacitance_m2_per_F": -0.5, "added_oxide_thickness_A": -0.2}, "bulk_crystal": {"method": "The dielectric response of the film's bulk crystal in r²SCAN+rVV10, along the film's normal, at 0 K and in a fixed cell", "program": "our DFT code", "known_error": "Against measurements, the electronic value was 5% too high on average (41 crystals). The static one was a median of 5% off (43), but up to 60% too high where a mode is soft, and over three times too high in rutile.", "pressure_at_this_lattice_GPa": 0.5, "static_permittivity": 24.9, "electronic_permittivity": 4.45}, "structure": {"about": "As relaxed above. The first 80 atoms are the film's.", "cell_in_the_plane_A": [[5.339, 0.0], [-0.02, 7.558]], "symbols": "O O O La La Al Al O O O O O O La La Al Al O O O O O O La La Al Al O O O O O O La La Al Al O O O O O O La La Al Al O O O O O O La La Al Al O O O O O O La La Al Al O O O O O O La La Al Al O O O Co Si Si Co Si Si Co Si Si Co Si Si Co Si Si Co Si Si Co Si Si Co Si Si Co Si Si Co Si Si Co Si Si Co Si Si", "positions_A": "4.24 3.80 37.63; 4.23 7.56 37.62; 2.43 1.90 36.80; 5.23 1.90 36.70; 5.22 5.68 36.70; 2.77 3.76 36.55; 2.77 0.04 36.55; 2.51 5.68 36.63; 1.21 0.03 35.45; 3.82 3.66 35.09; 1.20 3.77 35.44; 3.83 0.13 35.09; 5.20 5.68 34.08; 2.58 5.68 33.96; 2.56 1.90 33.90; -0.08 7.56 33.95; 5.27 3.79 33.95; 0.03 1.90 33.83; 4.01 3.83 32.51; 1.33 7.43 32.69; 4.01 7.53 32.50; 1.33 3.93 32.68; 2.52 1.90 31.39; 5.25 1.90 31.25; 5.26 5.68 31.27; 2.60 3.79 31.26; 2.59 7.57 31.26; 2.65 5.68 31.13; 1.21 0.06 29.97; 3.88 3.64 29.87; 1.21 3.74 29.97; 3.88 0.16 29.86; 5.17 5.68 28.73; 2.59 5.68 28.59; 2.57 1.90 28.58; 5.24 7.56 28.58; 5.25 3.79 28.58; 5.33 1.90 28.44; 3.94 3.85 27.21; 1.27 7.41 27.28; 3.94 7.51 27.20; 1.27 3.95 27.28; 2.51 1.90 26.06; 5.23 1.90 25.90; 5.25 5.68 25.91; 2.57 3.79 25.90; 2.56 7.57 25.90; 2.63 5.68 25.75; 1.20 0.07 24.61; 3.87 3.63 24.52; 1.20 3.72 24.60; 3.87 0.17 24.52; 5.15 5.68 23.38; 2.58 5.68 23.23; 2.55 1.90 23.22; 5.23 7.57 23.23; 5.24 3.79 23.23; 5.30 1.90 23.07; 3.95 3.85 21.82; 1.28 7.41 21.95; 3.94 7.50 21.81; 1.28 3.95 21.95; 2.52 1.90 20.73; 5.20 1.90 20.55; -0.09 5.68 20.59; 2.54 3.78 20.53; 2.55 0.02 20.53; 2.62 5.68 20.37; 1.12 0.10 19.33; 3.77 3.61 19.06; 1.11 3.70 19.33; 3.77 0.19 19.06; 5.09 5.68 18.11; 2.60 5.68 17.85; 2.53 1.90 17.68; -0.09 0.02 17.95; -0.10 3.78 17.95; 5.25 1.90 17.67; 1.30 7.42 16.76; 1.31 3.94 16.75; 2.39 3.79 6.00; 3.65 1.90 6.06; 1.13 1.89 6.06; 5.06 1.89 7.83; 1.05 3.79 7.83; 3.73 3.78 7.82; 2.39 3.78 9.69; 3.71 1.90 9.71; 1.08 1.89 9.72; 5.07 1.90 11.58; 1.05 3.78 11.56; 3.73 3.77 11.56; 2.38 3.78 13.47; 3.72 1.90 13.44; 1.04 1.89 13.47; 4.99 1.89 15.33; 0.88 3.81 15.10; 3.78 3.79 15.28; 2.40 0.01 6.00; 3.64 5.68 6.06; 1.12 5.67 6.06; 5.05 5.67 7.83; 1.06 0.01 7.83; 3.74 0.00 7.82; 2.40 0.01 9.69; 3.69 5.68 9.70; 1.08 5.67 9.70; 5.06 5.67 11.53; 1.06 0.01 11.56; 3.74 0.01 11.56; 2.39 0.02 13.47; 3.65 5.68 13.32; 1.05 5.67 13.40; 4.91 5.67 15.11; 0.88 7.54 15.10; 3.77 7.56 15.28"}, "notes_on_the_results": {"warnings": ["In the film's middle, bonds have changed by 0.06 Å rms and the spacing by +0.2%. So it is no longer quite the named crystal."]}, "run_times": ["structure search with the learned potential PET-MAD and D3 (116 atoms): 307 s on 16 vCPUs (Intel Xeon).", "r²SCAN+rVV10 relaxation of the stack in our DFT code (116 atoms): 993 s on 16 vCPUs (AMD EPYC).", "r²SCAN+rVV10 gating of the stack with frozen ions in our DFT code (116 atoms): 793 s on 16 vCPUs (AMD EPYC).", "r²SCAN+rVV10 gating of the stack with relaxed ions in our DFT code (116 atoms): 2,729 s on 32 vCPUs (AMD EPYC).", "r²SCAN+rVV10 dielectric response of the bulk crystal in our DFT code (10 atoms): 48 s on 16 vCPUs (AMD EPYC)."]}